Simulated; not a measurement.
{"formula": "Li2PaTi2S6", "space_group": "C2/m", "property": "plasma frequency and Fermi velocity", "method": {"name": "r²SCAN", "program": "The DFT code and BoltzTraP2 26.3.1", "known_error": "In our tests on 28 metals, its plasma frequencies missed the measured ones by 13% in the median and were mostly too high, most of all in the magnets Fe and FeSn, at 1.7 and 2.6 times the measured."}, "notes": ["BoltzTraP2 interpolated the bands from 9150 irreducible k-points. The sums over the Fermi surface are at 300 K, without spin–orbit coupling. The plasma frequency is Drude's, unscreened. All electrons are taken to have one mean free path λ, which isn't calculated. Correlations that make electrons heavier are left out.", "In reality an actinide's 5f bands are much changed by spin–orbit coupling and by correlation, which are left out, so these figures are only a rough guide wherever those bands reach the Fermi level.", "These are the figures of the magnetic order that is given, and can change much with that order.", "The remaining notes are on the crystal's structure and ground state.", "Few compounds of Pa have been made, so a missing competing phase is likelier than usual.", "A partly filled 5f shell has several states in r²SCAN, and a calculation can end in one that is up to 0.1 eV per atom above the lowest, with another gap and another ranking of the magnetic orders.", "r²SCAN puts the filled 5f levels of protactinium too high and the empty ones too low, which can close a gap.", "Without a U, r²SCAN can turn an insulating sulfide or selenide with moments into a metal, as r²SCAN did GaV₄S₈ in our tests, though most such metals had no gap in HSE06 either.", "r²SCAN can give a metal moments that are too large, or that the real one lacks, and can choose the wrong order."], "caution": "Some of these results are doubtful; see the notes after them.", "structure": {"cell": {"a": 6.302, "b": 10.997, "c": 6.534, "beta": 108.95}, "sites": [["Li", "4g", 0, 0.1691, 0], ["Pa", "2c", 0, 0, 0.5], ["Ti", "4h", 0, 0.3356, 0.5], ["S", "4i", 0.2684, 0, 0.2614], ["S", "8j", 0.2498, 0.3235, 0.2642]], "relaxed_in": "r²SCAN", "starting_structure": "a calculated one from the Alexandria database"}, "values": {"plasma_frequency_eV": 0.52, "rms_fermi_velocity_1e5_m_per_s": 1.05, "resistivity_times_mean_free_path_1e-16_ohm_m2": 207, "lowest_plasma_frequency_eV": 0.03, "highest_plasma_frequency_eV": 0.79, "resistivity_times_mean_free_path_along_best_axis_1e-16_ohm_m2": 94.4, "resistivity_times_mean_free_path_along_worst_axis_1e-16_ohm_m2": null}, "ground_state": {"method": "r²SCAN", "program": "dft", "energy_above_hull_meV_per_atom": 32, "magnetic_order": "antiferromagnetic", "kind_of_order_is_decided_in_this_method": false}, "notes_on_the_results": {"notes": ["The plasma frequency is 0.79 eV along a, 0.44 along b and 0.03 normal to the ab plane, with a root mean square of 0.52. On their own k-mesh, these sums have 0.18 states per eV and atom at the Fermi level.", "The resistivity times λ is 94.4 × 10⁻¹⁶ Ω m² along a, 256 along b and 35000 normal to the ab plane, with a harmonic mean of 207. A product of over 999 isn't given as a value, since it is only rough, and the k-mesh's noise can make it far too low.", "A plasma frequency under 0.2 eV may be mostly the k-mesh's noise.", "In this method it has few carriers, whose number rests on a slight overlap of the bands, so these figures are only rough.", "The remaining notes are on the crystal's structure and ground state.", "The ground state's moments on protactinium are the spins alone, without the orbital moments that spin–orbit coupling brings. The real moments on protactinium, and their order, may be quite different, or they may vanish.", "The magnetic order is undecided, since the lowest states are too close to rank with confidence."]}, "run_times": {"this_property": ["r²SCAN single point with band energies, 31 runs (22 atoms, 256 k-points, spin-polarised): from 57 s (bands at 72 k-points) to 6.0 min (bands at 610 k-points) on 16 vCPUs, summing to 64 min.", "BoltzTraP2, band interpolation and Boltzmann transport, 4 runs (22 atoms, 12 bands): from 4 s (72 irreducible k-points) to 6 s (1,057 irreducible k-points) on 4 vCPUs (Intel Xeon), summing to 18 s.", "BoltzTraP2, band interpolation and Boltzmann transport, 2 runs (22 atoms, 12 bands): 34 s (3,272 irreducible k-points) and 6.6 min (9,150 irreducible k-points) on 32 vCPUs (AMD EPYC).", "Together these used 21 vCPU-hours."]}}